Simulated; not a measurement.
{"formula": "MnGaB", "space_group": "Cmmm", "property": "relaxed structure and formation energy", "method": {"name": "r²SCAN", "program": "dft", "known_error": "On magnetic metals in our tests, it missed measured formation enthalpies by 0.08 eV per atom and volumes by 2% on average. Its competing phases and elements may have used one too. Put on one zero, their energies agreed within 0.13 meV per atom in nine of ten, but about one magnetic run in fifty ended in another state."}, "notes": ["A learned potential took the relaxation's first steps, and DFT finished it. No distortion of lower symmetry was looked for, except any that an order of spins or orbitals brings, so the crystal may be unstable against one.", "The hull is built from a list of measured and predicted phases of these elements, in the same method. Most of those were relaxed by a learned potential and then loosely by DFT, which in a few left the potential's cell as it was.", "In our tests the cohesive energies of 22 transition metals missed by 0.4 eV per atom on average, and a compound carries its elements' errors in proportion.", "The states at the Fermi level are averaged over about 0.1 eV.", "Our list of phases has no other structure of this formula, so none was compared.", "r²SCAN can give a metal moments that are too large, or that the real one lacks, and can choose the wrong order."], "caution": "Some of these results are doubtful; see the notes after them.", "values": {"formation_energy_eV_per_atom": -0.227, "energy_above_hull_meV_per_atom": 86, "cohesive_energy_eV_per_atom": 4.31, "band_gap_eV": 0.0, "states_at_fermi_level_per_eV_per_atom": 0.27, "unenhanced_sommerfeld_coefficient_mJ_per_K2_per_mol_of_atoms": 0.64, "density_g_per_cm3": 6.43, "volume_Å3_per_atom": 11.67, "magnetic_order": "antiferromagnetic", "kind_of_order_is_decided_in_this_method": true, "net_moment_μB_per_formula_unit": 0.0, "dimensions_of_bonding": 3, "is_polar": false, "nearest_neighbours_Å": {"B–B": 1.73, "Mn–B": 2.18, "Ga–B": 2.39}, "neighbours": {"Mn": "6 B (4 at 2.18 and 2 at 2.19 Å), 4 Ga at 2.67 Å and 6 Mn (2 at 2.75 and 4 at 2.92 Å)", "Ga": "1 B at 2.39 Å, 5 Ga (1 at 2.50 and 4 at 2.92 Å) and 4 Mn at 2.67 Å", "B": "2 B at 1.73 Å (116° apart), 6 Mn (4 at 2.18 and 2 at 2.19 Å) and 1 Ga at 2.39 Å"}, "lowest_mixture_of_other_formulas": [{"formula": "MnB", "space_group": "Pnma", "share_of_atoms": 0.667, "formation_energy_eV_per_atom": -0.468, "structure_is_from": "the Materials Project"}, {"formula": "Ga", "share_of_atoms": 0.333}], "energy_above_that_mixture_meV_per_atom": 86}, "structure": {"cell": {"a": 2.922, "b": 16.397, "c": 2.922}, "sites": [["Mn", "4i", 0, 0.1788, 0], ["Ga", "4j", 0, 0.4239, 0.5], ["B", "4j", 0, 0.2781, 0.5]], "relaxed_in": "r²SCAN", "before_relaxation": {"source": "a calculated one from the Alexandria database", "space_group": "Cmmm", "cell": {"a": 2.83, "b": 16.602, "c": 2.823}, "sites": [["Mn", "4i", 0, 0.1806, 0], ["Ga", "4j", 0, 0.425, 0.5], ["B", "4j", 0, 0.2797, 0.5]]}}, "notes_on_the_results": {"notes": ["The formation energy is relative to antiferromagnetic δ-Mn (lower in r²SCAN than its usual form), α-Ga and α-rhombohedral B.", "Against the structure on which the magnetic orders were first compared, the lowest one's relaxation strains the crystal by up to 2.1%.", "Its electrons could fill whole bands, but these overlap the next by at least 1.69 eV."]}, "run_times": {"relaxation_and_ground_state": ["The learned potential PET-OMat, first guess at the structure, which DFT may not use (6 atoms): 8 s on 4 vCPUs (Intel Xeon).", "r²SCAN single point, 25 runs: from 6 s (6 atoms, 720 k-points, spin-polarised, light settings) to 79 s (24 atoms, 432 k-points, spin-polarised) on 4 vCPUs, summing to 8.1 min.", "r²SCAN single point, 2 runs (12 atoms, spin-polarised, light settings): 7 s (360 k-points) and 11 s (400 k-points) on 16 vCPUs (AMD EPYC).", "r²SCAN relaxation, 3 runs: from 36 s (6 atoms, 640 k-points, spin-polarised, 10 steps) to 52 s (12 atoms, 300 k-points, spin-polarised, 8 steps) on 4 vCPUs, summing to 2.1 min.", "r²SCAN relaxation, 4 runs (spin-polarised): from 8 s (12 atoms, 320 k-points, 7 steps) to 23 s (24 atoms, 160 k-points, 7 steps) on 16 vCPUs, summing to 57 s.", "r²SCAN single point with band energies (12 atoms, 576 k-points, bands at 302 k-points, spin-polarised): 4 s on one H100 GPU.", "Together these used 61 vCPU-minutes and 4 s of an H100."]}}